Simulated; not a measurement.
{"formula": "Ca2LaFe3O8", "space_group": "Pmc2_1", "property": "Bader charges", "method": {"name": "r²SCAN+U (U = 2.5 eV on Fe), with Bader's analysis of the density", "program": "our DFT code", "known_error": "In our tests on over 100 crystals, our DFT code's and VASP's mean charges of an element differed by 0.01 e in the median, and by about 0.3 e at most, in perchlorates, where our DFT code's match a calculation with all the electrons."}, "notes": ["Sites are numbered by element in the order of the structure's list, and are given only where an element's atoms differ by 0.05 e or more.", "A Bader charge is not an oxidation state: in a salt it's usually smaller, and in an alloy it also counts how the atoms share the space.", "Our own script averages the atoms' charges, and gives any maximum of the density on a bond between two like atoms of a non-metal or metalloid to those atoms.", "The remaining notes are on the crystal's structure and ground state.", "In our tests on oxides, the gap in r²SCAN with a U missed measured ones by 0.5 eV on average, and was about as often too wide as too narrow.", "r²SCAN+U can choose the wrong magnetic order, or give one to a crystal that really has none."], "structure": {"cell": {"a": 11.225, "b": 5.586, "c": 5.513}, "sites": [["Ca", "4c", 0.3158, 0.2269, 0], ["La", "2a", 0, 0.241, 0.0608], ["Fe", "2b", 0.5, 0.3145, 0.4804], ["Fe", "4c", 0.1768, 0.2601, 0.5332], ["O", "2a", 0, 0.3253, 0.5241], ["O", "2b", 0.5, 0.3788, 0.1379], ["O", "4c", 0.1485, 0.0244, 0.81], ["O", "4c", 0.2019, 0.4689, 0.2536], ["O", "4c", 0.358, 0.1708, 0.5684]], "relaxed_in": "r²SCAN+U (U = 2.5 eV on Fe)", "starting_structure": "a calculated one from the Open Quantum Materials Database"}, "values": {"mean_charges_e": {"Ca": 1.59, "La": 2.15, "Fe": 1.84, "O": -1.36}, "charges_of_unlike_sites_e": {"Fe1": 1.76, "Fe2": 1.88}, "mean_basin_volumes_Å3": {"Ca": 11.7, "La": 17.4, "Fe": 8.2, "O": 13.4}}, "ground_state": {"method": "r²SCAN+U", "program": "our DFT code", "energy_above_hull_meV_per_atom": 0, "magnetic_order": "antiferromagnetic"}, "run_times": {"this_property": ["Our DFT code, r²SCAN+U single point with Bader charges (56 atoms, 64 k-points, spin-polarised): 3.5 min on 16 vCPUs (AMD EPYC)."]}}